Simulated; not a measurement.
{"formula": "HfTi2S6", "space_group": "P-31m", "property": "infrared spectrum", "method": {"name": "r²SCAN+rVV10, from the harmonic vibrations at Γ and the Born charges, with the response to a field in r²SCAN", "program": "dft", "known_error": "In our tests of r²SCAN on 200 measured infrared and Raman lines of 41 crystals, half of the frequencies were within 1.6% and nine in ten within 7%, soft ones worst, but no intensity was compared with a measurement."}, "notes": ["By symmetry, the optical modes are 2A1g + 4Eg, seen in Raman spectra alone; 3A2u + 4Eu, seen in infrared spectra alone; and A1u + 2A2g, seen in neither.", "Only a few kinds of bond are examined in naming a mode's motion, so it may also stretch others.", "The lines are at their harmonic, transverse frequencies. Stability away from Γ wasn't calculated. Intensities are areas, averaged over directions and for a mole of the formula as it's written. A relative one has the largest as 100, and is null where symmetry forbids the line. Brackets give the direction of the field that is absorbed. Only the main shares of the kinetic energy are given.", "The values leave out spin–orbit coupling."], "caution": "The crystal's structure or ground state is in some doubt; see the notes after the results.", "values": {"infrared_active_lines": 7, "strongest_line_cm-1": 121, "its_intensity_km_per_mol": 7376, "total_intensity_km_per_mol": 10816, "highest_polar_longitudinal_frequency_cm-1": 377, "lines": [{"frequency_cm-1": 71, "symmetry": "A2u (∥ c)", "relative_intensity": 0, "raman_active": false, "kinetic_energy": "Hf 50%, Ti 30%, S 20%"}, {"frequency_cm-1": 76, "symmetry": "A2g", "relative_intensity": null, "raman_active": false, "kinetic_energy": "Ti 92%"}, {"frequency_cm-1": 121, "symmetry": "Eu (⊥ c)", "relative_intensity": 100, "raman_active": false, "kinetic_energy": "S 59%, Hf 34%", "motion": "stretches Ti–S"}, {"frequency_cm-1": 178, "symmetry": "Eu (⊥ c)", "relative_intensity": 40, "raman_active": false, "kinetic_energy": "Ti 65%, Hf 20%"}, {"frequency_cm-1": 211, "symmetry": "Eg", "relative_intensity": null, "raman_active": true, "kinetic_energy": "Ti 59%, S 41%"}, {"frequency_cm-1": 245, "symmetry": "Eg", "relative_intensity": null, "raman_active": true, "kinetic_energy": "S 98%"}, {"frequency_cm-1": 250, "symmetry": "A2g", "relative_intensity": null, "raman_active": false, "kinetic_energy": "S 92%", "motion": "stretches Ti–S"}, {"frequency_cm-1": 251, "symmetry": "Eu (⊥ c)", "relative_intensity": 1, "raman_active": false, "kinetic_energy": "S 98%"}, {"frequency_cm-1": 256, "symmetry": "A2u (∥ c)", "relative_intensity": 0, "raman_active": false, "kinetic_energy": "S 89%", "motion": "stretches Hf–S"}, {"frequency_cm-1": 276, "symmetry": "Eg", "relative_intensity": null, "raman_active": true, "kinetic_energy": "S 99%", "motion": "stretches Hf–S"}, {"frequency_cm-1": 311, "symmetry": "Eu (⊥ c)", "relative_intensity": 0, "raman_active": false, "kinetic_energy": "S 87%", "motion": "stretches Hf–S"}, {"frequency_cm-1": 322, "symmetry": "A1g", "relative_intensity": null, "raman_active": true, "kinetic_energy": "S 100%"}, {"frequency_cm-1": 324, "symmetry": "A1u", "relative_intensity": null, "raman_active": false, "kinetic_energy": "S 100%", "motion": "stretches Ti–S"}, {"frequency_cm-1": 329, "symmetry": "Eg", "relative_intensity": null, "raman_active": true, "kinetic_energy": "S 62%, Ti 38%", "motion": "stretches Ti–S"}, {"frequency_cm-1": 346, "symmetry": "A1g", "relative_intensity": null, "raman_active": true, "kinetic_energy": "S 100%", "motion": "stretches Hf–S"}, {"frequency_cm-1": 356, "symmetry": "A2u (∥ c)", "relative_intensity": 5, "raman_active": false, "kinetic_energy": "S 49%, Ti 45%", "motion": "stretches Ti–S"}]}, "structure": {"cell": {"a": 6.043, "c": 5.788}, "sites": [["Hf", "1a", 0, 0, 0], ["Ti", "2c", "1/3", "2/3", 0], ["S", "6k", 0.3446, 0, 0.2445]], "relaxed_in": "r²SCAN+rVV10", "starting_structure": "a calculated one from the Alexandria database"}, "ground_state": {"method": "r²SCAN+rVV10", "program": "dft", "energy_above_hull_meV_per_atom": 14, "magnetic_order": "none"}, "notes_on_the_results": {"notes": ["The Born charges, as means over directions and each element's atoms, are 5.28 for Hf, 5.82 for Ti and −2.82 for S. A line's dipole needn't follow from the mean Born charges, since their principal values run from 1.55 to 7.14 for Hf, from 2.17 to 7.64 for Ti and from −4.02 to −0.98 for S.", "The remaining notes are on the crystal's structure and ground state.", "At its size, the gap in r²SCAN+rVV10 is typically 20 to 40% too narrow, by our tests, and can be under half the real one."]}, "run_times": {"this_property": ["r²SCAN+rVV10 finite-difference Γ-point phonons with their ground state (9 atoms, 150 k-points): 35 s on 16 vCPUs (AMD EPYC).", "r²SCAN DFPT permittivity and Born charges with their ground state (9 atoms, 150 k-points, 8×8×8 k-mesh for the density and further k-points of its own for the field's response): 58 s on 16 vCPUs (AMD EPYC).", "Together these used 25 vCPU-minutes."]}}